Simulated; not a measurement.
{"formula": "Zn2Sn2Sb3As", "space_group": "C2", "property": "second-order optical susceptibility", "method": {"name": "r²SCAN perturbation theory to third order, for the electrons at low frequency with the ions held, on the structure from r²SCAN+rVV10", "program": "The DFT code, with our own scripts for the figures over directions", "known_error": "The error of these figures isn't known, since our tests against measurement counted no such run."}, "notes": ["The response has local fields but no excitons, and keeps r²SCAN's own gap, which is about 0.2 eV on its k-mesh, though a mesh can miss the band edges.", "The remaining notes are on the crystal's structure and ground state.", "With spin–orbit coupling a gap in r²SCAN+rVV10 is usually too narrow, so it needn't be nearer the real one than the gap without."], "caution": "Some of these results are doubtful; see the notes after them.", "structure": {"cell": {"a": 13.814, "b": 6.173, "c": 6.169, "beta": 116.41}, "sites": [["Zn", "4c", 0.1188, 0, 0.8542], ["Sn", "4c", 0.1221, 0.5256, 0.3826], ["Sb", "2a", 0, 0.2395, 0], ["Sb", "4c", 0.2496, 0.2633, 0.7794], ["As", "2b", 0, 0.7847, 0.5]], "relaxed_in": "r²SCAN+rVV10", "starting_structure": "a calculated one from the Open Quantum Materials Database"}, "values": {"powder_d_pm_per_V": null, "largest_d_with_pump_and_harmonic_polarised_alike_pm_per_V": null}, "ground_state": {"method": "r²SCAN+rVV10", "program": "dft", "energy_above_hull_meV_per_atom": 11, "magnetic_order": "none"}, "notes_on_the_results": {"notes": ["This run failed a check, so its figures are only in these notes, as calculated, and aren't given as values. In r²SCAN+rVV10 the gap is only 0.14 eV, under our limit of 0.3 eV, below which a response of third order may be far off. In r²SCAN+rVV10 the least direct gap is only 0.14 eV, under our limit of 0.7 eV, below which a response of third order depends strongly on the gap, and may not be converged.", "d = χ⁽²⁾/2 in pm/V, with x along a, y along b and z normal to both: d₁₆ = +1028, d₁₄ = −576, d₂₂ = +409, d₂₃ = −352, and symmetry gives the rest.", "Kurtz and Perry's root mean square over orientations, as for a powder, is 867 pm/V. With the pump and its harmonic polarised alike, d reaches 1514 pm/V, at θ = 74° from z and φ = 141° from x.", "The electrons' refractive index at low frequency is 3.961 for light polarised at θ = 19° from z and φ = 0° from x; 4.145 along b; 4.364 at θ = 71° from z and φ = 180° from x (x lies along a, and z is normal to a and b). Miller's ratio, the powder's d over the cube of the mean susceptibility of 16.3, is 0.200 pm/V. The run bounds its own numerical error at 12.0 pm/V in an entry of d.", "Spin–orbit coupling, which this response leaves out, closes the crystal's calculated gap, and if it closes the real one these values don't hold.", "The remaining notes are on the crystal's structure and ground state.", "In r²SCAN+rVV10, a gap as narrow as this crystal's is often half the real one, or less."]}, "run_times": {"this_property": ["r²SCAN DFPT Raman tensors and χ⁽²⁾ with their ground state (8 atoms, 4×4×4 k-mesh, 8×8×8 k-mesh for the density and further k-points of its own for the field's response): 96 min on 16 vCPUs (AMD EPYC)."]}}